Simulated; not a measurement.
{"formula": "FePd3As2", "space_group": "C2/m", "property": "orbital make-up of the electronic states", "method": {"name": "r²SCAN, with Löwdin's projections of the states", "program": "our DFT code", "known_error": "In our tests on 61 crystals, our DFT code and VASP agreed within 0.05 eV on a centre and 1 point on a share nine times in ten, but another choice of orbitals often changes a share by 10 to 60% of itself, and typically moves a centre by 0.1 eV, or by 0.3 for an early metal's d and 0.7 for a metal's p."}, "notes": ["Our DFT code projects the states on free atoms' orbitals, made orthogonal by Löwdin's method, and our own script averages over energy, so counts and shares are approximate.", "A shell's centre is the mean energy of the middle 80% of its filled states, over all its element's atoms, and its marks are the means around their 10% and 90% points. Its count includes its share of the bonds, so a formally empty shell has one too.", "Energies are from the Fermi level, and states are counted down to −12 eV, or −17 for As 4s and As 4p. A shell may have gaps between its marks, so its centre is a mean and needn't be a level. Weight in a distant band can pull a mark far out, and the centre too.", "Densities of states are of both spins, and are converged to about 5%, except beside narrow peaks and in dips. Those at the Fermi level are averaged over about 0.1 eV, so beside a steep edge they take in its tail.", "The rest of the states lies in shells that aren't named, such as most elements' outer s, or in no orbital, as between the atoms. Most metals' empty p shells aren't projected on, so their neighbours' counts and shares take in part of that weight.", "The remaining notes are on the crystal's structure and ground state.", "r²SCAN puts the magnetic metals Cr, Fe and Co too low in energy beside many of their compounds, so one that has been made can seem unstable, most of all where that element is among its competing phases.", "r²SCAN can give a metal moments that are too large, or that the real one lacks, and can choose the wrong order."], "structure": {"cell": {"a": 13.177, "b": 5.383, "c": 5.62, "beta": 112.39}, "sites": [["Fe", "4g", 0, 0.2492, 0], ["Pd", "4h", 0, 0.2496, 0.5], ["Pd", "4i", 0.1785, 0, 0.925], ["Pd", "4i", 0.3185, 0, 0.6075], ["As", "4i", 0.1241, 0, 0.3294], ["As", "4i", 0.3785, 0, 0.1118]], "relaxed_in": "r²SCAN", "starting_structure": "a calculated one from the Alexandria database"}, "values": {"filled_shells": {"Fe 3d": {"electrons_per_atom": 6.8, "centre_eV": -2.38, "lower_mark_eV": -4.8, "upper_mark_eV": -0.5}, "Pd 4d": {"electrons_per_atom": 9.2, "centre_eV": -3.13, "lower_mark_eV": -5.3, "upper_mark_eV": -1.4}, "As 4s": {"electrons_per_atom": 1.6, "centre_eV": -12.0, "lower_mark_eV": -13.0, "upper_mark_eV": -5.1}, "As 4p": {"electrons_per_atom": 3.6, "centre_eV": -4.66, "lower_mark_eV": -6.5, "upper_mark_eV": -1.1}}, "states_at_the_fermi_level_per_eV_per_atom": 0.28, "mean_states_per_eV_per_atom_in_ranges_from_the_fermi_level": {"−1.5 to 0 eV": 0.71, "−0.3 to 0 eV": 0.57, "0 to 0.3 eV": 0.22, "0 to 1.5 eV": 0.5}, "shares_at_the_fermi_level_percent": {"Pd 4d": 38, "Fe 3d": 30, "As 4p": 21, "As 4s": 5, "the rest": 7}, "states_at_the_fermi_level_per_eV_per_atom_of_its_element": {"Fe 3d": 0.5, "Pd 4d": 0.21, "As 4s": 0.038, "As 4p": 0.18}}, "ground_state": {"method": "r²SCAN", "program": "our DFT code", "energy_above_hull_meV_per_atom": 45, "magnetic_order": "antiferromagnetic"}, "notes_on_the_results": {"notes": ["Within 1.5 eV of the Fermi level the density of states, per eV and atom and averaged over about 0.1 eV, is highest (1.00) at the lower end of that range. Within 1.5 eV of the Fermi level it is lowest (0.21) at +0.15 eV.", "The remaining notes are on the crystal's structure and ground state.", "The crystal's relaxation began in space group Ibam with 12 atoms in the primitive cell, and didn't keep that symmetry."]}, "run_times": {"this_property": ["Our DFT code, r²SCAN single point with density of states (24 atoms, 7×7×7 k-mesh, 13×13×13 k-mesh for the density of states, spin-polarised): 7.5 min on 16 vCPUs (AMD EPYC)."]}}